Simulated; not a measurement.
{"formula": "GaV4Se8", "space_group": "F-43m", "property": "relaxed structure and ground state", "method": {"name": "MS2", "program": "VASP 6.6.1", "in_general": "The crystal is relaxed with density functional theory in VASP, a plane-wave PAW code, using MS2, a meta-GGA functional, with spin. DFT starts from a learned potential's guess (PET-MAD or PET-OMat) where that lies near the starting structure, and from the starting structure too where the guess goes far. A few collinear magnetic orders are tried wherever a moment survives, and the relaxation keeps the starting symmetry unless such an order lowers it. All this is at 0 K, for perfectly ordered crystals, without zero-point energy, spin–orbit coupling, a Hubbard U or long-range dispersion forces. VASP gives the energies, forces and stresses, and our own optimiser moves the atoms and the cell, with the stress corrected for the finite cutoff. In our tests, runs on one structure settled in states up to 0.17 eV per atom apart, and volumes were up to 8% too small.", "caveats": ["The ground state's runs didn't search the filling of the open d or f shell, so a state of lower energy, perhaps with a gap, may have been missed.", "In our tests on magnetic metals, MS2's runs in VASP on one structure settled in states up to 0.17 eV per atom apart."]}, "values": {"volume_Å3_per_atom": 20.14, "density_g_per_cm3": 5.74, "formation_energy_eV_per_atom": -0.835, "band_gap_eV": 0.0, "magnetic_order": "ferromagnetic", "net_spin_moment_μB_per_formula_unit": 5.0, "largest_atomic_spin_moment_μB": 1.23}, "structure": {"cell": {"a": 10.155}, "sites": [["Ga", "4a", 0, 0, 0], ["V", "16e", 0.3957, 0.3957, 0.3957], ["Se", "16e", 0.1371, 0.1371, 0.1371], ["Se", "16e", 0.6313, 0.6313, 0.6313]], "relaxed_in": "MS2", "starting_structure": "a measured one from the Crystallography Open Database", "before_relaxation": {"space_group": "F-43m", "cell": {"a": 10.135}, "sites": [["Ga", "4a", 0, 0, 0], ["V", "16e", 0.3966, 0.3966, 0.3966], ["Se", "16e", 0.1363, 0.1363, 0.1363], ["Se", "16e", 0.6322, 0.6322, 0.6322]]}}, "measured": ["Measured at an unlisted temperature: a = 10.135 Å (Haeuseler et al., International Journal of Inorganic Materials 3, 409, 2001; COD 1526225). The relaxed volume is 0.6% larger. In the measured cell, the relaxed fractional coordinates put every atom within 0.02 Å of its measured place."], "notes_on_the_results": {"notes": ["Relaxed GaV₄Se₈: space group F-43m, 13 atoms in the primitive cell, 20.14 Å³ per atom, 5.74 g/cm³", "Neighbours: Ga has 4 Se at 2.41 Å [GaSe₄ tetrahedron]. V has 6 Se (3 at 2.42 and 3 at 2.67 Å) and 3 V at 3.00 Å [VSe₆ octahedron, uneven bonds, angles 75 to 102°]. Se1 has 1 Ga at 2.41 Å and 3 V at 2.67 Å. Se2 has 3 V at 2.42 Å.", "Formation energy: −0.835 eV per atom, from α-Ga (space group Cmce), bcc V (space group Im-3m) and trigonal Se (space group P3_121).", "Magnetism: ferromagnetic, with a net moment of 5.00 μB per formula unit (μ₀M = 0.223 T). The moments within atomic spheres, whose radii are about 0.4 of each atom's shortest bond and so grow with it, are V 1.23, Se1 −0.05, Se2 −0.12 μB.", "This is the lowest state found from six collinear starts. On the structure relaxed from parallel spins, rougher runs with fewer k-points give the states these energies in meV per V, by the share of V–V pairs that are opposed: parallel, 0; none at 3.00 Å, 2/3 at 4.18 Å and 2/3 at 6.25 Å, +9.8; 2/3 at 3.00 Å, none at 4.18 Å and 2/3 at 6.25 Å, +74; 2/3 at 3.00 Å, 2/3 at 4.18 Å and 1/3 at 6.25 Å, +78. With the full k-points, and relaxed only where that promised a gain, the best other state lies 9.4 meV per V higher. The list leaves out further states, from +81 up.", "The V ions lie on a symmetry axis with their d level partly filled, and no run started from a Jahn–Teller distortion that alternates from ion to ion. So MS2 could have missed a gap that needs such a distortion, or an order of the orbitals or charges.", "Band gap (MS2): none, as the valence and conduction bands overlap, by at least 0.08 eV. The density of states at the Fermi level, averaged over about 0.1 eV, is 0.10 per eV per atom. Its spin polarisation is 100%, in favour of the minority spin. It is a half-metal: the majority spin has a gap of 1.20 eV, with the Fermi level 0.93 eV above the gap's lower edge."]}, "run_times": {"this_calculation": ["VASP, MS2 single point, 4 runs (13 atoms, light settings): from 3.2 min (5×5×5 k-mesh) to 7.5 min (128 k-points, spin-polarised) on 4 vCPUs (AMD EPYC), summing to 21 min.", "VASP, MS2 single point, 8 runs (spin-polarised): from 10 min (13 atoms, 6×6×6 k-mesh) to 5.6 h (26 atoms, 64 k-points, light settings) on 16 vCPUs, summing to 8.4 h.", "The learned potential PET-OMat, finite-difference Hessian to precondition DFT's relaxation, 3 runs: from 9 s to 15 s (both of those: 13 atoms) on 4 vCPUs (AMD EPYC), summing to 38 s.", "VASP, MS2 relaxation, 3 runs (spin-polarised): from 21 min (13 atoms, 5×5×5 k-mesh, 4 steps) to 64 min (26 atoms, 36 k-points, 5 steps) on 16 vCPUs, summing to 2.2 h.", "VASP, MS2 single point with band energies (13 atoms, 6×6×6 k-mesh, bands at 88 k-points, spin-polarised): 38 min on 16 vCPUs (AMD EPYC).", "Together these used 181 vCPU-hours."]}}